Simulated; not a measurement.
{"formula": "Sr5Ge2N6", "space_group": "C2/c", "property": "Bader charges", "method": {"name": "r²SCAN, with Bader's analysis of the density", "program": "our DFT code", "known_error": "In our tests on over 100 crystals, our DFT code's and VASP's mean charges of an element differed by 0.01 e in the median, and by about 0.3 e at most, in perchlorates, where our DFT code's match a calculation with all the electrons."}, "notes": ["Sites are numbered by element in the order of the structure's list, and are given only where an element's atoms differ by 0.05 e or more.", "A Bader charge is not an oxidation state: in a salt it's usually smaller, and in an alloy it also counts how the atoms share the space.", "Our own script averages the atoms' charges, and gives any maximum of the density on a bond between two like atoms of a non-metal or metalloid to those atoms.", "The remaining notes are on the crystal's structure and ground state.", "The gap in r²SCAN is typically 20 to 30% too narrow, by our tests."], "values": {"mean_charges_e": {"Sr": 1.47, "Ge": 1.81, "N": -1.83}, "charges_of_unlike_sites_e": {"Sr1": 1.47, "Sr2": 1.5, "Sr3": 1.44, "N1": -1.84, "N2": -1.86, "N3": -1.78}, "mean_basin_volumes_Å3": {"Sr": 18.6, "Ge": 9.8, "N": 19.1}}, "structure": {"cell": {"a": 10.381, "b": 6.556, "c": 13.561, "beta": 100.17}, "sites": [["Sr", "4e", 0, 0.1215, 0.25], ["Sr", "8f", 0.0581, 0.2344, 0.9968], ["Sr", "8f", 0.1553, 0.4122, 0.7155], ["Ge", "8f", 0.223, 0.3746, 0.4239], ["N", "8f", 0.0564, 0.4613, 0.373], ["N", "8f", 0.1484, 0.0435, 0.6483], ["N", "8f", 0.2169, 0.0744, 0.4364]], "relaxed_in": "r²SCAN", "starting_structure": "a calculated one from the Materials Project"}, "ground_state": {"method": "r²SCAN", "program": "our DFT code", "energy_above_hull_meV_per_atom": 0, "magnetic_order": "none"}, "run_times": {"this_property": ["Our DFT code, r²SCAN single point with Bader charges (26 atoms, 100 k-points): 18 s on 16 vCPUs (AMD EPYC)."]}}